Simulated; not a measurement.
{"formula": "NaCm(SeO4)2", "space_group": "P-1", "property": "electric field gradients and quadrupole couplings", "method": {"name": "r²SCAN", "program": "dft", "known_error": "In our tests on 74 crystals, none a known magnet or with a U, 83 quadrupole couplings lay typically 10% from the measured ones, but small ones can be far off, and in four salts with nearly degenerate d orbitals Fe's Mössbauer splittings were mostly 1.6 to 3 times too large."}, "notes": ["The gradients are for atoms at rest. Vzz is the tensor's principal value of largest size. A coupling is the size of eQVzz/h, for the isotope's tabulated quadrupole moment Q (Stone, IAEA, INDC(NDS)-0833, 2021). A site's number counts its element's sites in the structure's order.", "Spin–orbit coupling is left out, which can move the gradients at and beside Cm. In our tests it moved some heavy elements' by next to nothing, and Bi's in Bi₂Se₃ by over half.", "The gradients are those of the magnetic state, whose order, uneven filling of the orbitals or slight distortion can give a site a gradient or an asymmetry that the structure's symmetry forbids. Where it makes a site's atoms differ, the largest is given. An NQR line leaves out the hyperfine field of that order, which would split it.", "The remaining notes are on the crystal's structure and ground state.", "Nearly all the compounds of Cm from which the hull is built are copies of like elements' compounds, so a missing competing phase is likelier than usual.", "The gap in r²SCAN is typically 20 to 30% too narrow, by our tests.", "With spin–orbit coupling a gap in r²SCAN is usually too narrow, so it needn't be nearer the real one than the gap without.", "r²SCAN can choose the wrong magnetic order, or give one to a crystal that really has none."], "caution": "Some of these results are doubtful; see the notes after them.", "values": {"sites": {"Na": {"Vzz_1e21_V_per_m2": 1.06, "asymmetry": 0.29, "Vzz_axis": "at 75° to its shortest bond (to O)", "isotope": "23Na", "quadrupole_coupling_size_MHz": 2.68, "highest_NQR_line_MHz": 1.36}, "Cm": {"Vzz_1e21_V_per_m2": null}, "Se1": {"Vzz_1e21_V_per_m2": -3.76, "asymmetry": 0.98}, "Se2": {"Vzz_1e21_V_per_m2": 1.55, "asymmetry": 0.97}, "O1": {"Vzz_1e21_V_per_m2": 16.6, "asymmetry": 0.04, "isotope": "17O", "quadrupole_coupling_size_MHz": 10.3, "highest_NQR_line_MHz": 3.08}, "O2": {"Vzz_1e21_V_per_m2": 16.8, "asymmetry": 0.04, "isotope": "17O", "quadrupole_coupling_size_MHz": 10.4, "highest_NQR_line_MHz": 3.11}, "O3": {"Vzz_1e21_V_per_m2": 17.3, "asymmetry": 0.13, "isotope": "17O", "quadrupole_coupling_size_MHz": 10.7, "highest_NQR_line_MHz": 3.2}, "O4": {"Vzz_1e21_V_per_m2": 17.3, "asymmetry": 0.18, "isotope": "17O", "quadrupole_coupling_size_MHz": 10.7, "highest_NQR_line_MHz": 3.2}, "O5": {"Vzz_1e21_V_per_m2": 17.5, "asymmetry": 0.13, "isotope": "17O", "quadrupole_coupling_size_MHz": 10.8, "highest_NQR_line_MHz": 3.23}, "O6": {"Vzz_1e21_V_per_m2": 16.0, "asymmetry": 0.17, "isotope": "17O", "quadrupole_coupling_size_MHz": 9.91, "highest_NQR_line_MHz": 2.96}, "O7": {"Vzz_1e21_V_per_m2": 17.2, "asymmetry": 0.11, "isotope": "17O", "quadrupole_coupling_size_MHz": 10.6, "highest_NQR_line_MHz": 3.19}, "O8": {"Vzz_1e21_V_per_m2": 17.5, "asymmetry": 0.14, "isotope": "17O", "quadrupole_coupling_size_MHz": 10.8, "highest_NQR_line_MHz": 3.24}}}, "structure": {"cell": {"a": 6.58, "b": 7.08, "c": 7.319, "alpha": 80.62, "beta": 83.31, "gamma": 89.51}, "sites": [["Na", "2i", 0.0728, 0.1912, 0.221], ["Cm", "2i", 0.3546, 0.6937, 0.3025], ["Se", "2i", 0.134, 0.3133, 0.7164], ["Se", "2i", 0.4282, 0.7844, 0.789], ["O", "2i", 0.0071, 0.8547, 0.3407], ["O", "2i", 0.0342, 0.5156, 0.2641], ["O", "2i", 0.2562, 0.2415, 0.8966], ["O", "2i", 0.2748, 0.794, 0.9815], ["O", "2i", 0.2842, 0.7859, 0.6197], ["O", "2i", 0.3241, 0.3863, 0.5492], ["O", "2i", 0.4099, 0.0335, 0.2596], ["O", "2i", 0.4333, 0.4086, 0.1821]], "relaxed_in": "r²SCAN", "starting_structure": "a guess, made by putting other elements into another crystal's structure, with its cell estimated from like compounds, by learned potentials and a fit to DFT's volumes"}, "ground_state": {"method": "r²SCAN", "program": "dft", "energy_above_hull_meV_per_atom": 0, "magnetic_order": "antiferromagnetic", "kind_of_order_is_decided_in_this_method": false}, "notes_on_the_results": {"notes": ["In 10²¹ V/m², Vzz comes out as +30.5 (asymmetry 0.71) at Cm. That isn't given as a value, since the f shell may be partly filled, and this calculation can't be relied on for which of its orbitals are filled.", "Where the asymmetry is near 1, Vzz's sign and axis say little.", "The remaining notes are on the crystal's structure and ground state.", "The magnetic order is undecided, since the lowest states are too close to rank with confidence.", "The gap depends on the order: in r²SCAN and on the same k-points, another state, with a net moment of 7.0 μB per formula unit, has a gap that is 0.15 eV narrower."]}, "run_times": {"this_property": ["r²SCAN single point with electric field gradients (24 atoms, 120 k-points, spin-polarised): 2.1 min on 16 vCPUs (Intel Xeon)."]}}